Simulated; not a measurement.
{"property": "binding energies and charge levels of a defect pair", "host": "SiGe, ordered as zinc blende (the real alloy is random)", "formula": "SiGe", "space_group": "F-43m", "defect": "As on a site of Si next to Sn on a site of Ge", "symbol": "As_Si–Sn_Ge", "method": "The defects' values and the gaps are calculated by DFT, and not measured. The main ones are the hybrid HSE06's, with r²SCAN's beside them where those were obtained. The program is the DFT code, a plane-wave PAW code, at 420 eV, with one mean-value k-point in each supercell. In every functional the cell is held at r²SCAN's lattice, and the host's sites and the distances between them are r²SCAN's. At each charge r²SCAN relaxed many starts in the small cell (sites, bonds made or broken, spins and random moves), and the best of those in the main cell. HSE06 then relaxed the best few at the charges that might be stable, with further starts where a carrier might settle on one atom. In the main cell the lowest states' energies add r²SCAN's change from that k-point to a 2×2×2 mesh. Charged cells have Kumagai and Oba's correction (Phys. Rev. B 89, 195205), by our own code, with the static permittivity. Band edges are the perfect crystal's in the same functional, a hybrid's from a coarse mesh plus r²SCAN's change to a fine one, and they aren't shifted to the measured gap. As a check of the size, r²SCAN's lowest structures were relaxed again in the large cell. There is no spin–orbit coupling, dispersion term or vibrational energy. Each run's spin is collinear and fixed. Open shells with no net spin were tried only on dangling bonds in a covalent crystal, or where some moments had turned over by themselves. Holes on separate anions were mostly tried only with parallel spins, so their net spin is undecided.", "known_error": "Against 60 measured levels of pairs, most of them in Si and none a deep one in an oxide, this method's HSE06 missed by 0.09 eV on average and by at most 0.42, so close levels or spins may be in the wrong order, and 14 of the 60 came out metastable or at or beyond a band's edge. Against 18 measured binding energies HSE06 missed by 0.21 eV on average and by at most 0.74, nearly always binding too strongly. Other functionals' values weren't checked against measurements. Levels in wide-gap oxides and nitrides are probably less sure, since they move with the share of exact exchange. The large cell moved about 95% of r²SCAN's levels and bindings by 0.09 eV or less, though it tends to move a layered host's further. Searching 61 defects again, with three times the random moves, found a lower state in HSE06 for 5 of them, by 0.2 to 0.5 eV, and at 7 of 183 stable charges.", "definitions": "The two parts are nearest neighbours of their kinds of site, and an interstitial lies beside its partner or on an atom beside it. A binding energy is the separate parts' energy less the pair's, so it's positive where they attract. At a fixed charge the parts share it in the cheapest way that their counted states allow, which may leave a hole (h⁺) or an electron (e⁻) to the crystal. At a given Fermi level each has its own stable charge, and electrons come and go at that level. A neutral defect is the lowest of its neutral state and its charged ones with their carriers given to the crystal, at the band's edge or self-trapped. Each charge has the lowest sites, shape and spin that were found for it, so a level may join states on unlike sites. Levels are thermodynamic. Stable charges, structures and unlabelled values are HSE06's. A level at or just beyond an edge is of a localised state, and may lie inside the real gap, above all where HSE06's is too narrow. Another functional's values are for the same charges, from its own valence band, and may lie outside its own gap. They're left out where no such state was obtained in it, or its lowest isn't counted. A state isn't counted if a carrier has over 30% of its weight spread on the far half of the atoms, so shallow, hydrogen-like levels are missing, and such a donor or acceptor shows as charged across the gap. Nor is one in which the host breaks down at an extreme charge, by joining its anions with more holes than the parts bring or by further atoms leaving their sites, though most that have a milder charge's shape do count, as do most pairs with v_O at +2. Such states weren't searched in full. A state's energy is its cell's less the perfect cell's, with its electrons exchanged at the valence band's top and no reservoir for its atoms. Its nearest atoms are in Å from its middle. An atom's moment is the spin in its share of the cell, which can be a neighbour's dangling bond's. A small v is a vacancy.", "notes_with_values_in_HSE06_unless_they_name_another_method": ["Some of these results are doubtful; see the notes after them."], "band_gap_eV": {"HSE06": 1.1, "r2SCAN": 0.77}, "binding_energies": {"at_fixed_charge": [{"reaction": "As_Si(+1) + Sn_Ge(0) → As_Si–Sn_Ge(+1)", "binding_eV": {"HSE06": 0.13, "r2SCAN": 0.14, "r2SCAN_in_the_large_cell": 0.15}}], "by_fermi_level_in_HSE06": [{"fermi_level": "the valence band's top", "reaction": "As_Si(+1) + Sn_Ge(0) → As_Si–Sn_Ge(+1)", "binding_eV": {"HSE06": 0.13}}, {"fermi_level": "mid-gap", "reaction": "As_Si(+1) + Sn_Ge(0) → As_Si–Sn_Ge(+1)", "binding_eV": {"HSE06": 0.13}}, {"fermi_level": "the conduction band's bottom", "reaction": "As_Si(+1) + Sn_Ge(0) → As_Si–Sn_Ge(+1)", "binding_eV": {"HSE06": 0.13}}], "between_neutral_defects_in_HSE06": {"binding_eV": {"HSE06": 0.13}, "with_their_carriers_in_the_crystal": ["As_Si–Sn_Ge(+1)", "As_Si(+1)"]}, "further_apart_in_r2SCAN": {"charge": 1, "about": "Some pairings beyond nearest neighbours, on the nearest pair's kinds of site, each relaxed once at its spin, with no search. A negative energy means that it's bound more strongly.", "pairings": [{"sites_apart_Å": 4.6, "energy_above_the_nearest_pair_eV": {"r2SCAN": 0.15}}]}}, "stable_charges_in_HSE06": [1], "charge_transition_levels": [], "parts_alone": {"As_Si": {"stable_charges_in_HSE06": [1], "charge_transition_levels": []}, "Sn_Ge": {"stable_charges_in_HSE06": [0], "charge_transition_levels": []}}, "states": [{"method": "HSE06, with r²SCAN's change to the finer mesh in its energy", "charge": 1, "stable_for_fermi_levels_eV": [0.0, 1.1], "net_spin_μB": 0, "structure": "One Sn lies on a 4-fold site of Ge, with 3 Si at 2.54 Å and 1 As at 2.62 Å. One As lies on a 4-fold site of Si, with 3 Ge at 2.47 Å and 1 Sn at 2.62 Å. Those two atoms are 2.62 Å apart.", "energy_eV": {"HSE06": -5953.319}, "of_which_Kumagai_Oba_correction_eV": 0.139, "nearest_atoms": ["Sn -0.76 -0.75 -0.76", "As 0.76 0.75 0.76", "Ge -0.75 2.14 2.14", "Ge 2.14 2.14 -0.75", "Ge 2.14 -0.75 2.14", "Si 0.78 -2.18 -2.18", "Si -2.18 -2.18 0.78", "Si -2.18 0.79 -2.18"]}], "search": {"charges_tried": [-3, -2, -1, 0, 1, 2, 3], "r2SCAN_relaxations_in_the_small_cell": 249, "r2SCAN_relaxations_in_the_main_cell": 13, "HSE06_relaxations": 3}, "host_crystal": {"lattice": "relaxed in r²SCAN", "primitive_cell_Å": ["2.7725 -2.7725 0.0000", "-2.7725 0.0000 -2.7724", "2.7725 2.7725 0.0000"], "atoms_Å": ["Ge 2.7725 2.7725 0.0000", "Si 1.3863 -1.3863 -1.3862"], "static_permittivity_in_r2SCAN_xx_yy_zz": [13.0, 13.0, 13.0], "supercells": {"small": {"atoms": 64, "nearest_image_Å": 11.1}, "main": {"atoms": 216, "nearest_image_Å": 16.6, "matrix": [[3, 6, 3], [3, 0, 3], [3, 0, -3]], "k_point": [0.23, -0.23, -0.25]}, "large": {"atoms": 512, "nearest_image_Å": 22.2}}}, "notes_on_the_results": {"notes_with_values_in_HSE06_unless_they_name_another_method": ["As_Si–Sn_Ge(+1) is metastable: in r²SCAN the same atoms are 0.18 eV lower as another defect, which isn't counted and wasn't itself searched. There: One As lies on a 4-fold site of Ge, with 3 Si at 2.41 Å and 1 Sn at 2.63 Å. One Sn lies on a 4-fold site of Si, with 3 Ge at 2.58 Å and 1 As at 2.63 Å. Those two atoms are 2.63 Å apart.", "Sn_Ge(0) is metastable: in r²SCAN the same atoms are 0.19 eV lower as another defect, which isn't counted and wasn't itself searched. There: One Si lies on a 4-fold site of Ge, with 3 Si at 2.35 Å and 1 Sn at 2.54 Å. One Sn lies on a 4-fold site of Si, with 1 Si at 2.54 Å and 3 Ge at 2.58 Å. Those two atoms are 2.54 Å apart."]}, "run_times": ["search of many r²SCAN relaxations, four at a time, in the small cell, 10 runs (64 atoms): 600 to 1,468 s each on 16 vCPUs (AMD EPYC, Intel Xeon).", "r²SCAN relaxation, in the main cell, 15 runs: 5 to 8 s each on one H100.", "HSE06 band edges, in the primitive cell (2 atoms): 12 s on 32 vCPUs (AMD EPYC).", "r²SCAN band edges, in the primitive cell, 2 runs (2 atoms): 7 to 19 s each on 32 vCPUs (AMD EPYC).", "HSE06 relaxation, in the main cell, 4 runs: 10 to 26 s each on one H100.", "r²SCAN single point, in the main cell on 2×2×2 k-points, 8 runs: 7 to 13 s each on one H100.", "r²SCAN single point, in the main cell, 3 runs: 4 to 6 s each on one H100.", "r²SCAN relaxation, in the large cell, 4 runs: 13 to 26 s each on one H100."]}